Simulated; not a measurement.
{"formula": "Ba2MnZrTe5", "space_group": "Cmc2_1", "property": "refractive index and optical absorption", "method": {"name": "r²SCAN+rVV10 by independent particles, moved to HSE06's gap, without excitons, local fields, phonons or spin–orbit coupling", "program": "dft", "known_error": "In our test on PbTe, whose gap spin–orbit coupling nearly closes, this method falsely made it a solar cell of 28% efficiency."}, "notes": ["In a magnet one shift for all transitions is crude, and those within an ion's own shell, which colour many such crystals, are missing. If p, d or f levels of Te form a band edge, spin–orbit coupling mixes them, which can brighten a weak or forbidden transition, though not one that parity forbids, and can shrink the spread between polarisations.", "Spin–orbit coupling, which is left out, may change the gap and this spectrum.", "HSE06 can hold up moments and open a false gap in a compound that is really a metal, as many with one d electron or a mixed valence are.", "The onsets share the error of HSE06's gap. In our tests on eight chalcogenides of divalent manganese, HSE06 missed the measured gap by 0.3 eV on average, and was about 1 eV too narrow in the one oxide.", "The remaining notes are on the crystal's structure and ground state.", "The ground state's band edges weren't searched for again with spin–orbit coupling, so its gap with that may be too wide. The ground state's two gaps alone don't show whether spin–orbit coupling has inverted the bands.", "Without a U, the gap in r²SCAN+rVV10 of a compound with moments on an open d shell can be several times too narrow.", "With spin–orbit coupling a gap in r²SCAN+rVV10 is usually too narrow, unless the bands are inverted, so it needn't be nearer the real one than the gap without.", "r²SCAN+rVV10 can choose the wrong magnetic order, or give one to a crystal that really has none."], "caution": "Some of these results are doubtful; see the notes after them.", "values": {"refractive_index_at_long_wavelengths": 3.04, "electronic_permittivity": 9.26, "refractive_index_at_589_nm": 3.61, "refractive_index_at_589_nm_by_polarisation": {"along a": 3.38, "along b": 3.91, "along c": 3.56}, "birefringence_at_long_wavelengths": 0.278, "birefringence_at_589_nm": 0.535, "abbe_number": null, "onset_of_direct_absorption_at_1_per_μm_eV": 1.04, "onset_above_band_gap_eV": 0.34, "onset_of_direct_absorption_at_10_per_μm_eV": 1.78, "direct_absorption_at_589_nm_per_μm": 24, "efficiency_of_an_ideal_solar_cell_0.5_μm_thick_by_direct_absorption_percent": 17.9}, "structure": {"cell": {"a": 4.458, "b": 19.893, "c": 13.896}, "sites": [["Ba", "4a", 0, 0.1243, 0], ["Ba", "4a", 0, 0.1151, 0.3728], ["Mn", "4a", 0, 0.4334, 0.1228], ["Zr", "4a", 0, 0.2033, 0.704], ["Te", "4a", 0, 0.057, 0.7318], ["Te", "4a", 0, 0.3024, 0.0565], ["Te", "4a", 0, 0.2897, 0.3422], ["Te", "4a", 0, 0.3475, 0.6891], ["Te", "4a", 0, 0.4998, 0.9579]], "relaxed_in": "r²SCAN+rVV10", "starting_structure": "a calculated one from the Alexandria database"}, "ground_state": {"method": "r²SCAN+rVV10", "program": "dft", "energy_above_hull_meV_per_atom": 32, "magnetic_order": "antiferromagnetic"}, "notes_on_the_results": {"notes": ["Spin–orbit coupling takes much of r²SCAN+rVV10's gap, so this spectrum, which lacks it, may be far from the real one.", "Every transition is moved up by 0.32 eV, which makes the least direct gap 0.76 eV, as in HSE06. The band gap in HSE06 is 0.69 eV, and without phonons nothing is absorbed between the two.", "The transition across r²SCAN+rVV10's least direct gap is forbidden or nearly so: its Kane energy 2|p|²/m is under 0.01 eV. The first transition at that point whose mean Kane energy is 1 eV or more lies 1.35 eV higher.", "Some polarisation reaches 1 per μm at 1.02 eV, and at 1.36 eV all of them do, a spread of 0.34 eV. By axis, it is first reached at 1.02 eV along a, 1.36 eV along b and 1.07 eV along c.", "Up to 8 eV, the mean ε₂, smoothed by 0.1 eV, has peaks of 8.2 at 2.2 eV and 8.9 at 5.7 eV.", "Light of 589 nm lies above the direct gap, so the index there is the real part of a complex one, which we haven't tested and which can change fast with the wavelength. The mean index doesn't rise from 656 nm to 486, where it is 3.64 and 3.07, so it has no Abbe number.", "Sunlight (AM1.5G) offers 60.9 mA/cm² above the band gap of 0.69 eV, of which a film 500 nm thick on a mirror, with no reflection at its front, absorbs 47.4 by direct transitions. With only the radiative loss of a perfect absorber with that gap, a film's efficiency would be 17.9%.", "The remaining notes are on the crystal's structure and ground state.", "The crystal's relaxation moved far from the starting structure."]}, "run_times": {"this_property": ["HSE06 single point with band energies, 2 runs (36 atoms, 4 k-points, bands at 6 k-points, spin-polarised): 2.5 to 4.6 min each on 32 vCPUs (Intel Xeon).", "PBEsol+U single point, 2 runs (36 atoms, 4 k-points, spin-polarised): 30 to 48 s each on 4 vCPUs (AMD EPYC).", "PBEsol+U search for the lowest filling of the orbitals (36 atoms, 4 k-points, spin-polarised, light settings): 60 s on 4 vCPUs (AMD EPYC).", "r²SCAN+rVV10 single point with independent-particle optics (36 atoms, 80 k-points, 40-point k-mesh for the optics, 544 bands, k·p interpolation between the k-points, spin-polarised): 13 min on 16 vCPUs (AMD EPYC).", "r²SCAN+rVV10 single point with independent-particle optics (36 atoms, 80 k-points, 1 k-point for the optics, 128 empty bands, spin-polarised): 25 min on 16 vCPUs (AMD EPYC).", "Together these used 14 vCPU-hours."]}}